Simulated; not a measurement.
{"formula": "NaLi2IBr2", "space_group": "Cmc2_1", "property": "band gap", "method": {"name": "HSE06, without phonons or spin–orbit coupling, but for the values that name the coupling", "program": "dft"}, "notes": ["The change that spin–orbit coupling makes to the gap is from HSE06 made self-consistent with it."], "structure": {"cell": {"a": 14.195, "b": 7.478, "c": 6.582}, "sites": [["Na", "4a", 0, 0.2013, 0], ["Li", "8b", 0.1795, 0.3461, 0.4173], ["I", "4a", 0, 0.2147, 0.5135], ["Br", "8b", 0.1855, 0.338, 0.0372]], "relaxed_in": "r²SCAN+rVV10", "starting_structure": "a calculated one from the Alexandria database"}, "values": {"band_gap_eV": 5.36, "gap_type": "direct", "valence_top_at": "Γ", "conduction_bottom_at": "Γ", "least_direct_gap_eV": 5.36, "band_gap_with_spin_orbit_eV": 5.09, "least_direct_gap_with_spin_orbit_eV": 5.09}, "ground_state": {"method": "r²SCAN+rVV10", "program": "dft", "energy_above_hull_meV_per_atom": 42, "band_gap_eV": 4.85, "band_gap_with_spin_orbit_eV": 4.61, "magnetic_order": "none"}, "notes_on_the_results": {"on_the_method": {"known_error": "In our tests on ten ionic halides to which it gave 4 to 6 eV, HSE06 was 1.1 to 2.6 eV narrower than the measured band gap."}}, "run_times": {"this_property": ["HSE06 single point with band energies (12 atoms, 3×3×3 k-mesh, bands at 5 k-points): 37 s on 16 vCPUs (Intel Xeon).", "HSE06 single point (12 atoms, 3×3×3 k-mesh): 17 s on 16 vCPUs (Intel Xeon).", "HSE06+SOC single point (12 atoms, 3×3×3 k-mesh): 2.1 min on 16 vCPUs (Intel Xeon).", "Together these used 48 vCPU-minutes."]}}